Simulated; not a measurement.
{"step": "Hf(HI)(NH)I2* → Hf(NH)I2* + HI*", "face": "HfN(100)", "about": "Part of a network of reactions for the thermal atomic layer deposition of HfN on itself. The slab was cut from the crystal at rev-vdW-DF2's lattice (a = 4.529 Å), and is 6.9 Å thick, with its lowest 50% of atoms held and Hf and N outermost. In rev-vdW-DF2 it had the lowest surface energy of 6 endings with the film's own formula, of 6 low-index faces that aren't polar, each in its smallest cell. In rev-vdW-DF2's tests of this slab with Cl, CO and an adatom, a finer k-mesh than the energies' moved an energy of adsorption by up to 0.02 eV (1.1%), a wider cell (where the site was the same) by 0.01 eV (0.6%), and more held layers by 0.07 eV (3.0%), where the percentages are of those energies' mean size. Its low work function can bring the program's warning of density in the vacuum, but 7.5 Å more vacuum moved the energies of NH₃, NH₂ and Br by at most 0.001 eV (0.1% of their binding). Vibrations are taken on a rigid slab, so by the reduced mass the stretch of a bond to one of its N, other than H's, can be a quarter or more too low.", "method": "Plane-wave PAW DFT in our DFT code. rev-vdW-DF2 made the structures and vibrations, from starts that learned potentials proposed, and r²SCAN+rVV10, optB88-vdW and RPBE are single points on those structures. optB88-vdW is close kin to rev-vdW-DF2, so their agreement shows little, and RPBE has no dispersion, so it binds large fragments too weakly. A star marks what is adsorbed. Each fragment is alone in its cell on a clean face, where a film that grows is crowded and rough. Energies are electronic, with no zero-point energy unless they say so. The slab is Hf40N40, with its lowest 40 atoms held, in a cell of 1.03 nm² by 25 Å, with a dipole correction. Its k-mesh is 2×2 shifted for structures and 3×3 for energies, which are extrapolated from a Gaussian smearing of 0.2 eV. Each energy had a search for lower electronic states. rev-vdW-DF2's also tested for a magnet, and the other methods have spin only where it found one. Wavenumbers are with the slab held still, so by the reduced mass the stretch of a bond to one of its atoms is too low, by up to about half where that atom is much the lighter. Reactants and products are each at their lowest found, and apart, from runs that aren't among those timed here. Atoms count as bonded within 1.22 times the sum of their covalent radii plus 0.1 Å, and hollows of different stacking aren't told apart.", "search": "The learned potential PET-MAD began 18 scans and 40 guesses with the bonds half made, and refined the lowest, which it also tried at 24 other places. Another learned potential climbed from 32 copies of the lowest tops. DFT tried 2 of the lowest paths, and a lower one may exist. Moves between sites and conformers are taken to be faster than the step. One calculator jumped between all these structures, which is the likely cause of any warning on its trajectory's energy.", "known_errors": ["Against 15 barriers of small molecules on Ru, Rh, Ir and NiAl, derived from measurements (three are those of functionals that match molecular beams, one of them RPBE), the mean absolute error was 0.41 eV (46% of the mean size) in rev-vdW-DF2, 0.50 (55%) in r²SCAN+rVV10, 0.35 (39%) in optB88-vdW and 0.16 (18%) in RPBE. On average rev-vdW-DF2 put the 7 from the gas 0.56 eV (77%) too low, the 5 splittings on the surface 0.29 eV (31%) too low and the 3 recombinations 0.28 eV (22%) too high. In rev-vdW-DF2, 29 differences between them of over 0.2 eV (0.87 on average) were 58% off, and 86% had the right sign. So rev-vdW-DF2 missed our pass mark (0.2 eV and 25%, with differences under 50% off and 85% right in sign). RPBE met it. Trends between faces are barely tested. No measured case had a halogen, a precursor or a large ligand, or was on Mo or a silicide.", "In all 26 whole reactions that were checked against tabulated enthalpies (of metal halides, carbonyls and RuO₄), all four methods put the way from the gaseous precursor to the film too far uphill, by a mean 1.6 to 1.9 eV a molecule (47% to 57% of the mean size). Their spread doesn't show this error, and how it's shared among the steps is unknown.", "A random 162 steps were searched again on PET-MAD alone, about three times as hard and from another seed. In rev-vdW-DF2 its top was over 0.1 eV lower (about 14% of a typical barrier) in 24, and that much higher in 11. Only 10 of the lower ones were converged saddles that lead to the products, and those were at most 0.5 eV lower.", "As a test of the program alone, VASP made r²SCAN+rVV10 single points on the same structures for 1099 steps of smaller fragments without spin. Its barriers differed from our DFT code's by a mean 0.004 eV (0.6% of their mean size), and by at most 0.03."], "outcome": "The top is a saddle that was converged on DFT's forces, with a negative curvature along its mode. DFT relaxations from its two sides gave the structures before and after it. Those could stop at 0.05 eV/Å, so either may be a shelf and no true minimum.", "top_above_the_reactants_eV": {"rev-vdW-DF2": 0.19, "r²SCAN+rVV10": 0.19, "optB88-vdW": 0.18, "RPBE": 0.22, "range": "0.04 eV, 21% of their mean size (0.01 eV without RPBE)"}, "rates": {"about": "By transition-state theory, at kT/h over the highest in free energy of the top and the two sides, with no tunnelling, diffusion or count of equivalent paths. Where two fragments meet, a constant is per site, and is to be multiplied by both coverages. The adsorbate's atoms vibrate harmonically on a rigid slab, with imaginary modes and those under 50 cm⁻¹ raised to that, which understates the entropy of what is loosely bound.", "°C": [200, 300, 400], "forward": {"rev-vdW-DF2_zero_point_change_to_the_top_eV": -0.01, "rev-vdW-DF2_prefactor_over_the_top_at_300_°C_per_s": "3.5e+12", "log10_rate_constant_per_s": {"rev-vdW-DF2": [10.5, 10.9, 11.2], "r²SCAN+rVV10": [10.5, 10.9, 11.2], "optB88-vdW": [10.7, 11.0, 11.3], "RPBE": [10.2, 10.7, 11.0], "range": [0.5, 0.3, 0.3], "range_without_RPBE": [0.2, 0.1, 0.1]}}}, "in_rev-vdW-DF2": {"apart": {"Hf(HI)(NH)I2*": "Hf to 4 Hf and 1 N; I to 1 Hf (×3); N to 1 Hf", "Hf(NH)I2*": "Hf to 4 Hf and 1 N; I to 1 Hf (×2); N to 1 Hf"}, "along_the_path": {"before": {"eV_against_the_top_on_the_structures_mesh": -0.18, "parting_Hf1–I2_Å": 2.87, "bonded": "Hf to 4 Hf and 1 N; I to 1 Hf (×3); N to 1 Hf"}, "top": {"eV_against_the_top_on_the_structures_mesh": 0.0, "parting_Hf1–I2_Å": 3.36, "bonded": "Hf to 4 Hf and 1 N; I to 2 Hf; I to 1 Hf (×2); N to 1 Hf"}, "after": {"eV_against_the_top_on_the_structures_mesh": -0.12, "parting_Hf1–I2_Å": 4.16, "bonded": "Hf to 4 Hf and 1 N; I to 1 Hf (×3); N to 1 Hf"}}, "at_the_top": {"bonds_to_the_slab_Å": {"Hf1–N(s)": [2.11], "Hf1–Hf(s)": [3.04, 3.1, 3.32, 3.37], "I2–Hf(s)": [3.36, 3.54], "I4–Hf(s)": [2.96], "I5–Hf(s)": [3.02], "N6–Hf(s)": [2.11]}, "own_bonds_Å": {"Hf1–I2": 3.36, "I2–H3": 1.84, "Hf1–I4": 2.99, "Hf1–I5": 2.95, "Hf1–N6": 1.97, "N6–H7": 1.02}, "bader_charge_e": -1.07, "bader_charges_e": {"Hf1": 1.67, "I2": -0.25, "H3": -0.19, "I4": -0.61, "I5": -0.63, "N6": -1.43, "H7": 0.36}, "work_function_eV": {"clean": 2.87, "with_it": 4.04}, "d_band_centre_of_the_bonded_atoms_when_clean_eV": 1.44, "largest_move_of_a_slab_atom_Å": 0.24, "wavenumbers_cm-1": "42i 32 41 44 54 59 68 84 88 113 125 168 189 276 302 433 446 593 640 1147 3432", "structure_Å": "Hf1 0.00 0.00 2.19; I2 -2.43 2.17 3.00; H3 -3.06 3.41 4.20; I4 2.48 -1.51 2.91; I5 -1.46 -2.45 2.95; N6 1.01 1.70 2.18; H7 1.36 2.36 2.87; Hf(s) 2.19 -1.29 -0.03; Hf(s) -0.94 -2.30 -0.02; Hf(s) 1.16 1.87 0.08; Hf(s) -1.99 0.81 -0.05; N(s) 0.13 -0.21 0.09; Hf(s) -2.92 3.82 -0.10"}}, "notes": ["HI* has no energy, as it relaxed to H* + I*."], "doubts": ["Some of these results are doubtful; see the notes after them."], "notes_on_the_results": {"doubts": ["No minimum was found for HI on this face, so the barrier leaves out the products. With HI as a gas they lie 0.85 eV above the reactants in rev-vdW-DF2, and 0.66 eV above this top, so freeing it takes at least that much more."]}, "run_times": ["a search for a fragment's poses with the learned potential PET-MAD (87 atoms): 604 s on 16 vCPUs (AMD EPYC).", "a search for a step's saddles with the learned potential PET-MAD (87 atoms): 1,900 s on 16 vCPUs (Intel Xeon).", "rev-vdW-DF2 search for a saddle and its ends in our DFT code, with the learned potential PET-MAD choosing the steps (87 atoms): 1,097 s on 16 vCPUs (AMD EPYC).", "rev-vdW-DF2 relaxation of a slab in our DFT code (80 atoms): 41 s on 16 vCPUs (AMD EPYC).", "rev-vdW-DF2 single point on a slab in our DFT code, with a search for lower electronic states, 3 runs (80 to 87 atoms): 50 to 984 s each on 16 vCPUs (AMD EPYC, Intel Xeon).", "r²SCAN+rVV10 single point on a slab in our DFT code, with a search for lower electronic states, 2 runs (80 to 87 atoms): 185 to 318 s each on 16 vCPUs (AMD EPYC).", "optB88-vdW single point on a slab in our DFT code, with a search for lower electronic states, 2 runs (80 to 87 atoms): 68 to 91 s each on 16 vCPUs (AMD EPYC).", "RPBE single point on a slab in our DFT code, with a search for lower electronic states, 2 runs (80 to 87 atoms): 60 to 203 s each on 16 vCPUs (AMD EPYC, Intel Xeon).", "searches for saddles and their ends with a learned potential, and not DFT (87 atoms): 37 s on one shared H100.", "rev-vdW-DF2 force constants of an adsorbate by finite differences in our DFT code, 2 runs (87 atoms): 361 to 768 s each on 16 vCPUs (AMD EPYC, Intel Xeon)."]}